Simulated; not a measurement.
{"property": "core-level binding energies and their shifts (XPS)", "surface": "bare monoclinic HfO₂(001)", "species": "AlCl3 (aluminium trichloride), after a reaction on the surface. It is split into AlCl2 (bonded to the surface's Hf and O) and Cl (bonded to the surface's Hf). Within the adsorbate 1 Al–Cl bond opened. Within the slab 2 Hf–O bonds opened and 1 Hf–O bond formed.", "structure_from": "r²SCAN+rVV10 in our DFT code relaxed it, after a search with a learned potential. That search was for the whole adsorbate and met this product on the way, so other products may lie lower, and the barrier to it wasn't calculated. In that functional it lies at -5.08 eV from the clean slab and the free adsorbate.", "series": ["Core levels of the products of the adsorption of the methylaluminium chlorides on bare monoclinic HfO₂(001), changing the number of Cl", "Core levels of the products of the adsorption of compounds of Al on bare monoclinic HfO₂(001), changing the ligands", "Core levels of the products of the adsorption of AlCl3 on bare HfO₂, changing its form and face", "Core levels of the products of the adsorption of AlCl3 on monoclinic HfO₂(001), changing how the surface is ended"], "slab": "The slab was cut from the bulk crystal, with 4 trilayers, of which the lowest is held. Its back is bare and relaxed. Here its cell has 64 O, 32 Hf, Al and 3 Cl in all, on 1.06 nm², which makes 0.95 of the added species per nm². The clean face is metastable, as a rearranged form of a slab of 96 atoms lies about 0.4 eV lower in r²SCAN+rVV10.", "definition": "A binding energy is the energy that takes one electron out of that atom's core shell, with the other electrons relaxed and the nuclei held, as in the main line of an X-ray photoelectron spectrum (XPS). It counts from the clean face's vacuum level, with the substrate's own lines held where they are on the clean face, as spectra are aligned in practice. A measured spectrum counts from the sample's Fermi level, and so lies several eV lower, so it's the distances between the lines here, the substrate's included, that compare with one. A shift is this line less the other, so that a positive one is a higher binding energy. Its initial-state part is the change in the depth of the shell's Kohn–Sham level without a hole, and its final-state part is the rest, which is negative where the hole is better screened. Satellites, multiplets and vibrations are left out.", "method": "Plane-wave PAW DFT in VASP 6.6.1, in r²SCAN, HSE06 and PBEsol, all on that one structure, with a cutoff of 450 eV, real-space projectors, Gaussian smearing of 0.05 eV, the Γ point, and the Coulomb kernel cut off across the vacuum. The PAW files are O, Hf_sv_GW, Al_GW and Cl_GW. Each energy is the difference of two self-consistent total energies, with and without the hole (ΔSCF). The hole is spherical and has no spin, and the rest of the core is frozen. The runs have no spin. The electron leaves the slab. Our own classical correction turns the thin slab, with a hole in every cell, into a thick solid with one hole. It treats the hole as a charge in a layered dielectric (after Komsa and Pasquarello, Phys. Rev. Lett. 110, 095505, 2013), whose permittivity is the slab's own answer to a field in r²SCAN. With a hole the bands' fillings are held, with few or no empty bands, so VASP's warnings of too few bands and of their order are expected. The energy is minimised until a step gains under 3 meV, or for at most 16 steps (twice, if those still gain over 30), in PBEsol from the ground state's orbitals, and then in each other functional from the last one's. That aims at the state which grows out of the ground state, though where the hole pulls an empty level down, electrons can drift into it. Charges are Bader's, from critic2, and count the hole's own. They're only a rough guide to a shift, since a hole makes its atom's basin swell, and the border between two atoms of one element moves easily. So a species' gain of Bader electrons overstates what the hole draws from the slab, most of all where its atom is bonded to the surface. A bond here is a distance within about 0.4 Å of the sum of two covalent radii.", "scale": "The calculation gives only differences, so each functional is made to match one measured line of each element, which no shift depends on: Al 2p3/2 at 72.7 eV from the Fermi level in aluminium (as given by Preobrajenski et al., 2021), with HSE06 made to match r²SCAN on AlCl3 gas instead; Cl 2p3/2 at 207.39 eV in HCl gas (as given by Beach, 1985); Hf 4f7/2 at 14.2 eV from the Fermi level in hafnium (as given by the X-Ray Data Booklet), with HSE06 made to match r²SCAN on HfCl4 gas instead; O 1s at 539.9 eV in H2O gas (as given by Ozaki et al., 2016). ", "known_errors": "Our lab check was on OH, water and small molecules on oxides, half of them on TiO₂. r²SCAN missed 14 measured shifts between two lines of one element in one sample by 0.30 eV on average, or 11% of their mean size (HSE06 by 0.31 eV and PBEsol by 0.29 eV), and by 1.1 at most, and had the right sign in 14 of the 14 of 0.2 eV or more. It missed 4 distances between lines of unlike elements by 0.34 eV on average, or 0.16% (HSE06 by 0.26 eV and PBEsol by 0.53 eV), and by 0.5 at most. That met our own marks. It had no case like this one, with such a species on this sort of substrate, so these values' errors may be larger. A transition metal's own line in a compound is less sure: r²SCAN missed 6 measured shifts of Ti, Cr, Fe and Co between gases by 0.45 eV on average, or 18% (HSE06 by 0.30 eV). The scale of Al and Hf is set in a metallic crystal, and carries over to other materials less well. On such scales r²SCAN's binding energies of gases were off from measurements by -0.1 to +0.1 eV for Sn, -1.2 to -0.3 eV for Ti, -1.1 to -0.3 eV for Cr, +0.3 to +0.4 eV for Fe and +0.2 to +0.9 eV for Co (at most 0.3%), and no other element was tested. A distance between such a line and another element's has that error too, and shifts between like compounds should be surer. On the molecules by which we chose the PAW files, r²SCAN's shifts differed on average from those of all-electron PySCF, whose whole core relaxes, by 0.15 eV for Al (6%; 6 molecules; 0.09 eV in the final-state part alone), 0.09 eV for Cl (3%; 7 molecules; 0.03 eV in the final-state part alone), 0.04 eV for Hf (2%; 3 molecules; 0.25 eV in the final-state part alone) and 0.03 eV for O (2%; 8 molecules; 0.05 eV in the final-state part alone). In tests on a few insulators and semiconductors, a line moved by 0.03 eV on average and 0.16 at most with the holes twice as far apart, at the same coverage (21 holes, in PBEsol); by 0.03 eV on average and 0.10 at most with a thicker slab (9 holes, in PBEsol); by 0.01 eV on average and 0.08 at most with a finer k-mesh (15 holes, in PBEsol); by 0.03 eV on average and 0.13 at most with a cutoff of 600 eV and exact projectors (9 holes, in r²SCAN). Between our thin slabs of one compound, the distance of the substrate's own lines from each other varies by up to about 0.4 eV (0.7 in SrTiO₃). No shift of a surface species from a free molecule was checked against measurements, and such a one also has the error of the face's vacuum level. The lines are for this coverage, and include the field of the species in the other cells. In three PBEsol tests outside metals, a quarter of the coverage moved a line by 0.14 to 0.37 eV, or 14 to 27% of the species' change to the vacuum level. A line also depends on its structure: bonds 0.02 Å shorter moved one molecule's Hf 4f by 0.22 eV.", "not_calculated": "The lines of 2 further sorts of atom in or beside the species.", "substrate": {"about": "Its own lines are of a hole on one atom near the clean slab's middle, which is only 5 Å under its outermost atoms, moved by their initial-state shifts to the mean of that element's atoms there.", "binding_energy_eV": {"Hf 4f7/2": {"r²SCAN": 22.11, "HSE06": 22.1, "PBEsol": 21.76}, "O 1s": {"r²SCAN": 536.05, "HSE06": 536.04, "PBEsol": 536.18}}, "standard_deviation_of_those_atoms'_levels_in_r²SCAN_eV": {"Hf": 0.02, "O": 0.19}, "electronic_permittivity_in_the_slab's_middle_in_r²SCAN": 4.2, "change_of_the_vacuum_level_from_the_clean_face's_in_r²SCAN_eV": 1.03}, "lines": [{"line": "Al 2p3/2", "atom": "Al1", "which_is": "Al in AlCl2, bonded to 2 Cl, and to 2 O of the surface", "atoms_like_it_with_itself": 1, "bond_lengths_ang": {"Cl": [2.08, 2.23], "surface O": [1.71, 1.79]}, "height_over_the_clean_face's_outermost_heavy_atom_ang": 1.4, "binding_energy_eV": {"r²SCAN": 79.46, "HSE06": 79.41, "PBEsol": 79.3}, "shifts": [{"from": "free AlCl3's Al bonded to 3 Cl", "eV": {"r²SCAN": -3.18, "HSE06": -3.23, "PBEsol": -3.11}, "initial-state_part_in_r²SCAN_eV": -1.99, "final-state_part_in_r²SCAN_eV": -1.19}], "in_r²SCAN": {"bader_charge_without_and_with_the_hole_e": [2.44, 2.78], "species'_gain_of_bader_electrons_with_the_hole": 0.31, "correction_for_the_hole's_images_already_included_eV": 3.31}}, {"line": "Cl 2p3/2", "atom": "Cl2", "which_is": "Cl, bonded to 2 Hf of the surface", "atoms_like_it_with_itself": 1, "bond_lengths_ang": {"surface Hf": [2.53, 2.7]}, "height_over_the_clean_face's_outermost_heavy_atom_ang": 0.6, "binding_energy_eV": {"r²SCAN": 204.85, "HSE06": 204.86, "PBEsol": 204.84}, "shifts": [{"from": "free AlCl3's Cl bonded to Al", "eV": {"r²SCAN": -1.58, "HSE06": -1.56, "PBEsol": -1.6}, "initial-state_part_in_r²SCAN_eV": 0.14, "final-state_part_in_r²SCAN_eV": -1.72}], "in_r²SCAN": {"bader_charge_without_and_with_the_hole_e": [-0.69, 0.04], "species'_gain_of_bader_electrons_with_the_hole": 0.23, "correction_for_the_hole's_images_already_included_eV": 3.08}}, {"line": "Cl 2p3/2", "atom": "Cl3", "which_is": "Cl in AlCl2, bonded to Al, and to Hf of the surface", "atoms_like_it_with_itself": 1, "bond_lengths_ang": {"Al": [2.23], "surface Hf": [2.74]}, "height_over_the_clean_face's_outermost_heavy_atom_ang": 1.3, "binding_energy_eV": {"r²SCAN": 204.41, "HSE06": 204.39, "PBEsol": 204.46}, "shifts": [{"from": "free AlCl3's Cl bonded to Al", "eV": {"r²SCAN": -2.02, "HSE06": -2.04, "PBEsol": -1.98}, "initial-state_part_in_r²SCAN_eV": -0.51, "final-state_part_in_r²SCAN_eV": -1.51}], "in_r²SCAN": {"bader_charge_without_and_with_the_hole_e": [-0.76, -0.01], "species'_gain_of_bader_electrons_with_the_hole": 0.19, "correction_for_the_hole's_images_already_included_eV": 3.23}}, {"line": "Cl 2p3/2", "atom": "Cl4", "which_is": "Cl in AlCl2, bonded to Al", "atoms_like_it_with_itself": 1, "bond_lengths_ang": {"Al": [2.08]}, "height_over_the_clean_face's_outermost_heavy_atom_ang": 3.2, "binding_energy_eV": {"r²SCAN": 204.0, "HSE06": 203.98, "PBEsol": 204.07}, "shifts": [{"from": "free AlCl3's Cl bonded to Al", "eV": {"r²SCAN": -2.43, "HSE06": -2.45, "PBEsol": -2.37}, "initial-state_part_in_r²SCAN_eV": -1.46, "final-state_part_in_r²SCAN_eV": -0.97}], "in_r²SCAN": {"bader_charge_without_and_with_the_hole_e": [-0.8, 0.05], "species'_gain_of_bader_electrons_with_the_hole": 0.16, "correction_for_the_hole's_images_already_included_eV": 3.6}}, {"line": "Hf 4f7/2", "atom": "Hf5", "which_is": "surface Hf bonded to 6 O, and to Cl of the species", "atoms_like_it_with_itself": 1, "bond_lengths_ang": {"O": [1.97, 2.06, 2.1, 2.17, 2.21, 2.37], "species Cl": [2.74]}, "height_over_the_clean_face's_outermost_heavy_atom_ang": -1.1, "binding_energy_eV": {"r²SCAN": 22.27, "HSE06": 22.24, "PBEsol": 21.91}, "shifts": [{"from": "the substrate's own line", "eV": {"r²SCAN": 0.15, "HSE06": 0.14, "PBEsol": 0.15}, "initial-state_part_in_r²SCAN_eV": 0.05, "final-state_part_in_r²SCAN_eV": 0.1}], "in_r²SCAN": {"bader_charge_without_and_with_the_hole_e": [2.62, 2.74], "correction_for_the_hole's_images_already_included_eV": 2.95}}, {"line": "O 1s", "atom": "O6", "which_is": "surface O bonded to Hf, and to Al of the species", "atoms_like_it_with_itself": 1, "bond_lengths_ang": {"Hf": [1.89], "species Al": [1.71]}, "height_over_the_clean_face's_outermost_heavy_atom_ang": 0.7, "binding_energy_eV": {"r²SCAN": 535.38, "HSE06": 535.33, "PBEsol": 535.51}, "shifts": [{"from": "the substrate's own line", "eV": {"r²SCAN": -0.66, "HSE06": -0.71, "PBEsol": -0.67}, "initial-state_part_in_r²SCAN_eV": -1.19, "final-state_part_in_r²SCAN_eV": 0.53}], "in_r²SCAN": {"bader_charge_without_and_with_the_hole_e": [-1.4, -0.8], "correction_for_the_hole's_images_already_included_eV": 3.13}}, {"line": "Hf 4f7/2", "atom": "Hf7", "which_is": "surface Hf bonded to 5 O, and to Cl of the species", "atoms_like_it_with_itself": 2, "bond_lengths_ang": {"O": [1.91, 1.98, 2.08, 2.11, 2.63], "species Cl": [2.53]}, "height_over_the_clean_face's_outermost_heavy_atom_ang": -1.2, "binding_energy_eV": {"r²SCAN": 22.21, "HSE06": 22.2, "PBEsol": 21.86}, "shifts": [{"from": "the substrate's own line", "eV": {"r²SCAN": 0.1, "HSE06": 0.1, "PBEsol": 0.1}, "initial-state_part_in_r²SCAN_eV": -0.08, "final-state_part_in_r²SCAN_eV": 0.18}], "in_r²SCAN": {"bader_charge_without_and_with_the_hole_e": [2.55, 2.69], "range_of_the_like_atoms'_initial-state_shifts_from_this_one_eV": [0.0, 0.2], "correction_for_the_hole's_images_already_included_eV": 2.92}}, {"line": "O 1s", "atom": "O8", "which_is": "surface O bonded to 2 Hf, and to Al of the species", "atoms_like_it_with_itself": 1, "bond_lengths_ang": {"Hf": [2.09, 2.1], "species Al": [1.79]}, "height_over_the_clean_face's_outermost_heavy_atom_ang": 0.1, "binding_energy_eV": {"r²SCAN": 536.21, "HSE06": 536.19, "PBEsol": 536.32}, "shifts": [{"from": "the substrate's own line", "eV": {"r²SCAN": 0.17, "HSE06": 0.14, "PBEsol": 0.14}, "initial-state_part_in_r²SCAN_eV": -0.22, "final-state_part_in_r²SCAN_eV": 0.39}], "in_r²SCAN": {"bader_charge_without_and_with_the_hole_e": [-1.44, -0.85], "correction_for_the_hole's_images_already_included_eV": 3.07}}], "agreement_of_the_functionals": {"shifts_whose_sign_they_agree_on": 7, "shifts_whose_sign_they_disagree_on": 0, "other_shifts_within_0.1_eV_of_zero_in_one_or_more": 1, "their_mean_span": "0.05 eV, or 4% of the shifts' mean size"}, "clean_face's_top_atoms'_binding_energies_in_r²SCAN_eV": ["O bonded to 2 Hf, 0.3 Å deep: 535.15", "Hf bonded to 5 O, 0.9 Å deep: 22.14", "Hf bonded to 6 O, 1.1 Å deep: 21.97", "O bonded to 3 Hf, 1.7 Å deep: 536.33", "O bonded to 4 Hf, 2.0 Å deep: 536.36", "O bonded to 4 Hf, 2.6 Å deep: 536.13"], "structure": {"about": "In Å, with z along the outward normal. The atoms with lines are numbered, and the rest of the species and the slab's nearest atoms follow.", "cell_ang": [[10.179, 0.0, 0.0], [0.0, 10.368, 0.0], [0.0, 0.0, 24.0]], "atoms": ["Al1 0.00 0.00 0.00", "Cl2 1.73 2.89 -0.77", "Cl3 -0.54 -2.16 -0.11", "Cl4 0.70 0.58 1.87", "Hf5 0.85 -1.82 -2.45", "O6 -1.38 0.73 -0.71", "Hf7 0.24 3.92 -2.53", "O8 1.24 -0.11 -1.29", "Hf -2.47 1.37 -2.12", "O -0.87 5.16 -1.60", "O 1.93 -3.14 -1.46", "O -1.14 2.57 -2.99", "O -0.91 -2.72 -3.04", "O -0.45 4.64 -4.36", "Hf 2.81 0.89 -2.23", "O 1.91 4.78 -3.47", "O 1.73 -3.00 -4.05", "O 2.24 -0.51 -3.57", "O -0.27 -0.57 -4.13", "O 1.60 2.08 -3.83", "O -3.72 2.58 -1.28", "O 3.95 2.45 -2.98", "O 4.40 -0.14 -1.71", "O -3.06 -0.25 -3.30", "Hf -1.97 3.31 -4.86", "Hf -2.29 6.46 -2.28", "O -3.57 7.63 -1.38", "Hf 3.13 -4.26 -2.47", "Hf 0.88 5.91 -5.25", "Hf 3.23 -1.85 -4.94", "Hf -1.79 -1.77 -4.78", "O 4.46 -5.31 -1.51"]}, "run_times": ["the ground state of a slab in VASP, in PBEsol and then r²SCAN and then HSE06, with its answer to a field (100 atoms): 2,404 s on 16 vCPUs (AMD EPYC).", "a core hole of a slab in VASP, in PBEsol and then r²SCAN and then HSE06, 8 runs (100 atoms): 872 to 2,006 s each on 16 vCPUs (AMD EPYC, Intel Xeon)."]}